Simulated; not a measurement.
{"step": "acac* + CH3OH* → Hacac* + CH3O*", "abbreviations": {"Hacac": "acetylacetone (enol), C5H8O2", "acac": "acetylacetonate, C5H7O2"}, "face": "Pt(111)", "about": "Part of a network of reactions for the thermal atomic layer deposition of Pt on itself. The slab was cut from the crystal at rev-vdW-DF2's lattice (a = 3.954 Å), and is 6.8 Å thick, with its lowest 50% of atoms held. In rev-vdW-DF2's tests of this slab with Cl, CO and an adatom, a finer k-mesh than the energies' moved an energy of adsorption by up to 0.02 eV (1.5%), a wider cell (where the site was the same) by 0.03 eV (1.7%), and more held layers by 0.04 eV (2.7%), where the percentages are of those energies' mean size.", "method": "Plane-wave PAW DFT in our DFT code. rev-vdW-DF2 made the structures and vibrations, from starts that learned potentials proposed, and r²SCAN+rVV10, optB88-vdW and RPBE are single points on those structures. optB88-vdW is close kin to rev-vdW-DF2, so their agreement shows little, and RPBE has no dispersion, so it binds large fragments too weakly. A star marks what is adsorbed. Each fragment is alone in its cell on a clean face, where a film that grows is crowded and rough. Energies are electronic, with no zero-point energy unless they say so. The slab is Pt76, with its lowest 38 atoms held, in a cell of 1.29 nm² by 25 Å, with a dipole correction. Its k-mesh is 2×2 shifted for structures and 3×3 shifted for energies, which are extrapolated from a Gaussian smearing of 0.2 eV. Each energy had a search for lower electronic states. rev-vdW-DF2's also tested for a magnet, and the other methods have spin only where it found one. Wavenumbers are with the slab held still, so by the reduced mass the stretch of a bond to one of its atoms is too low, by up to about half where that atom is much the lighter. Reactants and products are each at their lowest found, and apart, from runs that aren't among those timed here. Atoms count as bonded within 1.22 times the sum of their covalent radii plus 0.1 Å, and hollows of different stacking aren't told apart.", "search": "The learned potential PET-MAD began 18 scans and 40 guesses with the bonds half made, and refined the lowest, which it also tried at 24 other places. Another learned potential climbed from 32 copies of the lowest tops. DFT tried 3 of the lowest paths, and a lower one may exist. Moves between sites and conformers are taken to be faster than the step. One calculator jumped between all these structures, which is the likely cause of any warning on its trajectory's energy.", "known_errors": ["Against 15 barriers of small molecules on Ru, Rh, Ir and NiAl, derived from measurements (three are those of functionals that match molecular beams, one of them RPBE), the mean absolute error was 0.41 eV (46% of the mean size) in rev-vdW-DF2, 0.50 (55%) in r²SCAN+rVV10, 0.35 (39%) in optB88-vdW and 0.16 (18%) in RPBE. On average rev-vdW-DF2 put the 7 from the gas 0.56 eV (77%) too low, the 5 splittings on the surface 0.29 eV (31%) too low and the 3 recombinations 0.28 eV (22%) too high. In rev-vdW-DF2, 29 differences between them of over 0.2 eV (0.87 on average) were 58% off, and 86% had the right sign. So rev-vdW-DF2 missed our pass mark (0.2 eV and 25%, with differences under 50% off and 85% right in sign). RPBE met it. Trends between faces are barely tested. No measured case had a halogen, a precursor or a large ligand, or was on Mo or a silicide.", "A random 162 steps were searched again on PET-MAD alone, about three times as hard and from another seed. In rev-vdW-DF2 its top was over 0.1 eV lower (about 14% of a typical barrier) in 24, and that much higher in 11. Only 10 of the lower ones were converged saddles that lead to the products, and those were at most 0.5 eV lower.", "As a test of the program alone, VASP made r²SCAN+rVV10 single points on the same structures for 1099 steps of smaller fragments without spin. Its barriers differed from our DFT code's by a mean 0.004 eV (0.6% of their mean size), and by at most 0.03."], "outcome": "The top is a saddle that was converged on DFT's forces, with a negative curvature along its mode. DFT relaxations from its two sides gave the structures before and after it. Those could stop at 0.05 eV/Å, so either may be a shelf and no true minimum.", "top_above_the_reactants_eV": {"rev-vdW-DF2": 0.19, "r²SCAN+rVV10": 0.24, "optB88-vdW": 0.18, "RPBE": 0.35, "range": "0.17 eV, 71% of their mean size (0.06 eV without RPBE)"}, "reaction_energy_eV": {"rev-vdW-DF2": 0.2, "r²SCAN+rVV10": 0.09, "optB88-vdW": 0.26, "RPBE": 0.55, "range": "0.46 eV, 167% of their mean size (0.17 eV without RPBE)", "signs": "agree"}, "rates": {"about": "By transition-state theory, at kT/h over the highest in free energy of the top and the two sides, with no tunnelling, diffusion or count of equivalent paths. Where two fragments meet, a constant is per site, and is to be multiplied by both coverages. The adsorbate's atoms vibrate harmonically on a rigid slab, with imaginary modes and those under 50 cm⁻¹ raised to that, which understates the entropy of what is loosely bound.", "°C": [200, 300, 400], "forward": {"rev-vdW-DF2_zero_point_change_to_the_top_eV": -0.12, "rev-vdW-DF2_prefactor_over_the_top_at_300_°C_per_s": "8.3e+11", "log10_rate_constant_per_s": {"rev-vdW-DF2": [9.8, 10.2, 10.5], "r²SCAN+rVV10": [10.7, 10.9, 11.0], "optB88-vdW": [9.2, 9.7, 10.0], "RPBE": [6.1, 7.1, 7.9], "range": [4.6, 3.8, 3.1], "range_without_RPBE": [1.5, 1.2, 1.0]}}, "backward": {"rev-vdW-DF2_zero_point_change_to_the_top_eV": -0.12, "rev-vdW-DF2_prefactor_over_the_top_at_300_°C_per_s": "1.1e+13", "log10_rate_constant_per_s": {"rev-vdW-DF2": [13.0, 13.1, 13.1], "r²SCAN+rVV10": [12.7, 12.8, 12.9], "optB88-vdW": [13.0, 13.1, 13.1], "RPBE": [13.0, 13.1, 13.1], "range": [0.3, 0.3, 0.2], "range_without_RPBE": [0.3, 0.3, 0.2]}}}, "in_rev-vdW-DF2": {"apart": {"acac*": "O to 1 Pt (×2); C to 1 Pt (×2)", "CH3OH*": "O to 1 Pt", "Hacac*": "C to 1 Pt (×2); O to 1 Pt", "CH3O*": "O to 3 Pt"}, "along_the_path": {"before": {"eV_against_the_top_on_the_structures_mesh": -0.24, "parting_O19–H20_Å": 0.99, "forming_O6–H20_Å": 1.79, "bonded": "O to 1 Pt (×3); C to 1 Pt"}, "top": {"eV_against_the_top_on_the_structures_mesh": 0.0, "parting_O19–H20_Å": 1.22, "forming_O6–H20_Å": 1.22, "bonded": "C to 1 Pt (×2); O to 1 Pt (×2)"}, "after": {"eV_against_the_top_on_the_structures_mesh": -0.06, "parting_O19–H20_Å": 1.55, "forming_O6–H20_Å": 1.03, "bonded": "C to 1 Pt (×2); O to 1 Pt (×2)"}}, "at_the_top": {"bonds_to_the_slab_Å": {"C5–Pt(s)": [2.2], "C7–Pt(s)": [2.13], "O14–Pt(s)": [2.15], "O19–Pt(s)": [2.1]}, "own_bonds_Å": {"C1–C5": 1.52, "C5–O6": 1.33, "C5–C7": 1.54, "C7–C9": 1.48, "C9–C10": 1.5, "C9–O14": 1.25, "C15–O19": 1.43, "O6–H20": 1.22, "O19–H20": 1.22}, "bader_charge_e": -0.27, "bader_charges_e": {"C1": 0.01, "C5": 0.64, "O6": -1.08, "C7": -0.07, "C9": 0.86, "C10": 0.01, "O14": -1.03, "C15": 0.48, "O19": -1.0}, "work_function_eV": {"clean": 5.95, "with_it": 4.74}, "d_band_centre_of_the_bonded_atoms_when_clean_eV": -2.18, "largest_move_of_a_slab_atom_Å": 0.18, "wavenumbers_cm-1": "756i 38 68 90 95 118 127 163 176 196 211 217 227 241 268 293 334 366 438 476 531 586 641 671 771 878 946 959 977 993 1001 1007 1087 1121 1140 1168 1242 1268 1329 1333 1345 1393 1400 1404 1407 1409 1413 1432 1526 1599 2870 2888 2940 2945 2950 2982 2984 2994 2996 3059", "structure_Å": "C1 0.00 0.00 2.81; H2 -0.18 -1.07 2.64; H3 -0.84 0.57 2.40; H4 0.04 0.17 3.90; C5 1.34 0.44 2.23; O6 2.38 -0.27 2.66; C7 1.49 1.97 2.16; H8 0.66 2.45 2.70; C9 2.80 2.43 2.65; C10 2.85 3.34 3.84; H11 2.22 4.23 3.64; H12 3.88 3.65 4.05; H13 2.42 2.83 4.72; O14 3.89 2.06 2.15; C15 2.71 -3.51 2.97; H16 2.31 -4.53 2.85; H17 3.77 -3.51 2.67; H18 2.62 -3.20 4.02; O19 1.93 -2.61 2.19; H20 2.17 -1.45 2.48; Pt(s) 1.49 -0.02 0.09; Pt(s) 1.26 2.71 0.18; Pt(s) 3.88 1.61 0.04; Pt(s) 1.91 -2.83 0.10"}}, "notes": ["In optB88-vdW, RPBE the top lies below the reactants or the products, so the barrier is only the rise to the higher of those."], "run_times": ["a search for a fragment's poses with the learned potential PET-MAD (90 atoms): 834 s on 16 vCPUs (AMD EPYC).", "a search for a step's saddles with the learned potential PET-MAD (96 atoms): 1,675 s on 16 vCPUs (AMD EPYC).", "rev-vdW-DF2 search for a saddle and its ends in our DFT code, with the learned potential PET-MAD choosing the steps, 2 runs (96 atoms): 623 to 4,256 s each on 16 vCPUs (Intel Xeon).", "rev-vdW-DF2 relaxation of a slab in our DFT code (76 atoms): 85 s on 16 vCPUs (Intel Xeon).", "rev-vdW-DF2 single point on a slab in our DFT code, with a search for lower electronic states, 3 runs (76 to 96 atoms): 26 to 1,103 s each on 16 vCPUs (AMD EPYC, Intel Xeon).", "r²SCAN+rVV10 single point on a slab in our DFT code, with a search for lower electronic states, 2 runs (76 to 96 atoms): 201 to 738 s each on 16 vCPUs (AMD EPYC, Intel Xeon).", "optB88-vdW single point on a slab in our DFT code, with a search for lower electronic states, 2 runs (76 to 96 atoms): 106 to 287 s each on 16 vCPUs (AMD EPYC, Intel Xeon).", "RPBE single point on a slab in our DFT code, with a search for lower electronic states, 2 runs (76 to 96 atoms): 67 to 88 s each on 16 vCPUs (AMD EPYC, Intel Xeon).", "searches for saddles and their ends with a learned potential, and not DFT (96 atoms): 21 s on one shared H100.", "rev-vdW-DF2 force constants of an adsorbate by finite differences in our DFT code, 4 runs (96 atoms): 741 to 2,567 s each on 16 vCPUs (AMD EPYC, Intel Xeon)."]}